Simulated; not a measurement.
{"step": "Rh(C2H4)2(Cp)* + O* → Rh(C2H4)2* + cyclo[CH(O)CHCHCHCH]*", "covered_by": "O*, 8 in the cell, or 5.1 a nm²", "abbreviations": {"Cp": "cyclopentadienyl, C5H5"}, "face": "Rh(111)", "about": "Part of a network of reactions for the thermal atomic layer deposition of Rh on itself. The slab was cut from the crystal at rev-vdW-DF2's lattice (a = 3.811 Å), and is 6.6 Å thick, with its lowest 50% of atoms held. In rev-vdW-DF2's tests of this slab with Cl, CO and an adatom, a finer k-mesh than the energies' moved an energy of adsorption by up to 0.01 eV (0.6%), a wider cell (where the site was the same) by 0.04 eV (2.1%), and more held layers by 0.06 eV (3.0%), where the percentages are of those energies' mean size. The clean slab has no moment in rev-vdW-DF2, but r²SCAN+rVV10 has a magnetic state that is 3 meV an atom lower, which isn't used.", "method": "Plane-wave PAW DFT in our DFT code. rev-vdW-DF2 made the structures and vibrations, from starts that learned potentials proposed, and r²SCAN+rVV10, optB88-vdW and RPBE are single points on those structures. optB88-vdW is close kin to rev-vdW-DF2, so their agreement shows little. RPBE has no dispersion, so it binds large fragments too weakly, to the slab and to each other. A star marks what is adsorbed. Energies are electronic, with no zero-point energy unless they say so. PET-MAD ran with D3 dispersion. The slab is Rh100, with its lowest 50 atoms held, in a cell of 1.57 nm² by 27.5 Å, with a dipole correction. Its k-mesh is 2×2 shifted for structures and 3×3 for energies, which are extrapolated from a Gaussian smearing of 0.2 eV. Each energy had a search for lower electronic states. rev-vdW-DF2's also tested for a magnet, and the other methods have spin only where it found one. In a bond or a structure the slab's atoms are marked (s) and the layer's (l), and z is from the slab's highest atom under the layer alone. Atoms count as bonded within 1.22 times the sum of their covalent radii plus 0.1 Å, and hollows of different stacking aren't told apart. Wavenumbers are with the slab held still, so by the reduced mass the stretch of a bond to one of its atoms is too low, by up to about half where that atom is much the lighter. The layer is held still too, so the stretch of a heavy atom's bond to one of its light atoms can be several times too low. The layer's copies are spectators, and whatever the equation names is added to them. Every structure has that same count, which stay whole on the slab but are arranged anew, and its energy is taken against the layer alone, as its own search arranged it, which needn't be the lowest way. What is added can squeeze the spectators into the rest of a small cell, which can cost more than on a wide face at this coverage. Only a metal atom that is added, bare or in a complex, may bond to spectators, and not if one of its ligands is their like. Any other bond to one counts as another species, and so as another step. Whether such a layer would form, or last at a process's temperature, isn't tested here. Each reactant and product is at its lowest found, in a cell of its own with the whole layer. But Rh(C2H4)2(Cp)* was sought by landing the free molecule, so a lower form may lie behind a barrier. A path may pass through such a form, and the values still count from the given one.", "the_layer_alone_in_rev-vdW-DF2": {"copies_by_their_bonds": {"O to 3 Rh": 8}}, "search": "The learned potential PET-MAD began 64 scans, and refined the lowest. DFT tried 4 of its lowest paths, and a lower one may exist. Moves between sites, of the spectators too, are taken to be faster than the step.", "known_errors": ["Against 15 barriers of small molecules on Ru, Rh, Ir and NiAl, derived from measurements (three are those of functionals that match molecular beams, one of them RPBE), the mean absolute error was 0.41 eV (46% of the mean size) in rev-vdW-DF2, 0.50 (55%) in r²SCAN+rVV10, 0.35 (39%) in optB88-vdW and 0.16 (18%) in RPBE. On average rev-vdW-DF2 put the 7 from the gas 0.56 eV (77%) too low, the 5 splittings on the surface 0.29 eV (31%) too low and the 3 recombinations 0.28 eV (22%) too high. In rev-vdW-DF2, 29 differences between them of over 0.2 eV (0.87 on average) were 58% off, and 86% had the right sign. So rev-vdW-DF2 missed our pass mark (0.2 eV and 25%, with differences under 50% off and 85% right in sign). RPBE met it. Trends between faces are barely tested. No measured case had a halogen, a precursor or a large ligand, or was on Mo or a silicide.", "In all 26 whole reactions that were checked against tabulated enthalpies (of metal halides, carbonyls and RuO₄), all four methods put the way from the gaseous precursor to the film too far uphill, by a mean 1.6 to 1.9 eV a molecule (47% to 57% of the mean size). Their spread doesn't show this error, and how it's shared among the steps is unknown.", "That check is of clean faces. Among spectators only two values were checked, water's binding among O on Ru and CO's barrier to burning among O on Rh (with 0.44 of a layer, against the measured 0.5), and the mean absolute error was 0.18 eV (20% of the mean size) in rev-vdW-DF2, 0.33 (37%) in r²SCAN+rVV10, 0.18 (21%) in optB88-vdW and 0.27 (30%) in RPBE. These are too few for a pass.", "A lower arrangement may exist. A fragment that is no step's reactant has seldom had such a start.", "Of 161 random states and tops on covered faces, a search twice as long from another seed found one lower by over 0.1 eV for 29 (18%), by 1.12 eV at most, and only a higher one for 25. It found one for 1 of the 2 that had none.", "In 14 random cases with no spin in the narrower cells, VASP's r²SCAN+rVV10 gave the saddles' heights over their two ends within 0.008 eV of this program's on average (1.0% of their mean size), and 0.04 eV at worst."], "outcome": "On the lowest proposed path DFT couldn't converge this step's saddle, so the barrier is only an estimate, which may be too high or too low. The top is no stationary point: DFT relaxed it with its reacting coordinates held where PET-MAD's path was highest, and with springs on any other bond within the adsorbate that was about to part. Its distances from the slab were held too, as a first relaxation slid away from that point or was otherwise unsound. ", "in_rev-vdW-DF2": {"apart": {"Rh(C2H4)2(Cp)*": "C to 1 Rh", "O*": "O to 3 Rh"}, "at_the_top": {"bonds_to_the_slab_Å": {"C14–Rh(s)": [2.22], "C16–Rh(s)": [2.15], "C18–Rh(s)": [2.21], "C20–Rh(s)": [2.18], "C22–Rh(s)": [2.2], "O24–Rh(s)": [1.98, 1.99, 2.02]}, "own_bonds_Å": {"Rh1–C2": 2.1, "Rh1–C5": 2.07, "C2–C5": 1.42, "Rh1–C8": 2.09, "Rh1–C11": 2.08, "C8–C11": 1.42, "C14–C16": 1.47, "C16–C18": 1.48, "C18–C20": 1.46, "C14–C22": 1.43, "C20–C22": 1.48}, "bader_charge_e": -0.49, "bader_charges_e": {"Rh1": 0.43, "C2": -0.07, "C5": -0.07, "C8": -0.07, "C11": -0.07, "C14": -0.09, "C16": -0.11, "C18": -0.16, "C20": -0.15, "C22": -0.1, "O24": -0.76}, "work_function_eV": {"the_layer_alone": 6.08, "with_it": 4.32}, "wavenumbers_cm-1": "56i 31i 2 23 29 41 42 116 142 152 156 176 290 327 342 363 418 424 424 444 460 483 544 578 614 696 737 753 770 782 794 797 823 833 854 885 901 916 930 937 957 968 971 978 999 1045 1176 1181 1189 1200 1215 1247 1269 1322 1356 1416 1425 1479 1488 2992 2996 3002 3005 3035 3042 3048 3070 3071 3092 3095 3103 3119", "to_the_nearest_spectators_Å": ["H15–O(l) 2.26", "O24–O(l) 2.81", "H21–O(l) 3.26"]}}, "notes": ["Some of the clean face's values are from a cell of another width.", "The clean face's top is no saddle.", "The two faces' tops are bound in unlike ways, so their difference includes a change of path."], "run_times": ["a search for a fragment's layers with the learned potential PET-MAD (133 atoms): 1,316 s on 16 vCPUs (AMD EPYC).", "anneals by molecular dynamics, and relaxations with a learned potential, and not DFT (108 atoms): 112 s on one shared H100.", "relaxations with a learned potential, and not DFT (108 atoms): 1 s on one shared H100.", "rev-vdW-DF2 relaxation of a slab in our DFT code, 4 runs (108 atoms): 73 to 109 s each on 16 vCPUs (AMD EPYC).", "rev-vdW-DF2 single point on a slab in our DFT code, with a search for lower electronic states, 4 runs (108 to 132 atoms): 65 to 2,230 s each on 16 vCPUs (AMD EPYC, Intel Xeon).", "a search for a fragment's poses with the learned potential PET-MAD (123 atoms): 1,338 s on 16 vCPUs (AMD EPYC).", "a search for a step's saddles with the learned potential PET-MAD, 2 runs (124 to 132 atoms): 6,526 to 6,859 s each on 16 vCPUs (AMD EPYC).", "a search for a fragment's poses among spectators with the learned potential PET-MAD (131 atoms): 349 s on 16 vCPUs (AMD EPYC).", "rev-vdW-DF2 search for a saddle and its ends in our DFT code, with the learned potential PET-MAD choosing the steps (132 atoms): 22,537 s on 16 vCPUs (Intel Xeon).", "r²SCAN+rVV10 single point on a slab in our DFT code, with a search for lower electronic states, 2 runs (108 to 132 atoms): 341 to 1,507 s each on 16 vCPUs (AMD EPYC, Intel Xeon).", "optB88-vdW single point on a slab in our DFT code, with a search for lower electronic states, 2 runs (108 to 132 atoms): 108 to 175 s each on 16 vCPUs (AMD EPYC, Intel Xeon).", "RPBE single point on a slab in our DFT code, with a search for lower electronic states, 2 runs (108 to 132 atoms): 83 to 174 s each on 16 vCPUs (AMD EPYC, Intel Xeon).", "rev-vdW-DF2 relaxation of a held top in our DFT code, with the learned potential PET-MAD choosing the steps (132 atoms): 347 s on 16 vCPUs (AMD EPYC).", "rev-vdW-DF2 force constants of an adsorbate by finite differences in our DFT code, 4 runs (132 atoms): 1,658 to 5,924 s each on 16 vCPUs (AMD EPYC, Intel Xeon)."]}